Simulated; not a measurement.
{"formula": "Sc12Ni5Sn", "space_group": "Immm", "property": "orbital make-up of the electronic states", "method": {"name": "r²SCAN, with Löwdin's projections of the states", "program": "our DFT code", "known_error": "In our tests on 61 crystals, our DFT code and VASP agreed within 0.05 eV on a centre and 1 point on a share nine times in ten, but another choice of orbitals often changes a share by 10 to 60% of itself, and typically moves a centre by 0.1 eV, or by 0.3 for an early metal's d and 0.7 for a metal's p."}, "notes": ["Our DFT code projects the states on free atoms' orbitals, made orthogonal by Löwdin's method, and our own script averages over energy, so counts and shares are approximate.", "A shell's centre is the mean energy of the middle 80% of its filled states, over all its element's atoms, and its marks are the means around their 10% and 90% points. Its count includes its share of the bonds, so a formally empty shell has one too.", "Energies are from the Fermi level, and states are counted down to −12 eV, or −17 for Sc 3d, Sn 5s and Sn 5p. A shell may have gaps between its marks, so its centre is a mean and needn't be a level. Weight in a distant band can pull a mark far out, and the centre too.", "Densities of states are of both spins, and are converged to about 5%, except beside narrow peaks and in dips. Those at the Fermi level are averaged over about 0.1 eV, so beside a steep edge they take in its tail.", "The rest of the states lies in shells that aren't named, such as most elements' outer s, or in no orbital, as between the atoms. Most metals' empty p shells aren't projected on, so their neighbours' counts and shares take in part of that weight.", "The d shell of Sc is wide enough to take in part of the neighbours' states, so its weight in the filled states and at the Fermi level can be too high.", "These states are calculated without spin–orbit coupling, which would split Sn 5p."], "caution": "The crystal's structure or ground state is in some doubt; see the notes after the results.", "values": {"filled_shells": {"Sc 3d": {"electrons_per_atom": 1.9, "centre_eV": -1.5, "lower_mark_eV": -3.3, "upper_mark_eV": -0.2}, "Ni 3d": {"electrons_per_atom": 8.9, "centre_eV": -2.3, "lower_mark_eV": -3.0, "upper_mark_eV": -1.4}, "Sn 5s": {"electrons_per_atom": 1.4, "centre_eV": -7.91, "lower_mark_eV": -8.2, "upper_mark_eV": -5.0}, "Sn 5p": {"electrons_per_atom": 3.6, "centre_eV": -2.52, "lower_mark_eV": -3.9, "upper_mark_eV": -1.0}}, "states_at_the_fermi_level_per_eV_per_atom": 0.89, "mean_states_per_eV_per_atom_in_ranges_from_the_fermi_level": {"−1.5 to 0 eV": 0.76, "−0.3 to 0 eV": 0.95, "0 to 0.3 eV": 0.76, "0 to 1.5 eV": 1.2}, "shares_at_the_fermi_level_percent": {"Sc 3d": 68, "Ni 3d": 12, "Sn 5p": 1, "the rest": 19}, "states_at_the_fermi_level_per_eV_per_atom_of_its_element": {"Sc 3d": 0.9, "Ni 3d": 0.39, "Sn 5s": 0.008, "Sn 5p": 0.2}}, "structure": {"cell": {"a": 8.714, "b": 8.816, "c": 9.233}, "sites": [["Sc", "8l", 0, 0.1966, 0.217], ["Sc", "8m", 0.3013, 0, 0.3224], ["Sc", "8n", 0.2878, 0.1822, 0], ["Ni", "2a", 0, 0, 0], ["Ni", "4g", 0, 0.358, 0], ["Ni", "4j", 0.5, 0, 0.1284], ["Sn", "2c", 0.5, 0.5, 0]], "relaxed_in": "r²SCAN", "starting_structure": "a calculated one from the Alexandria database"}, "ground_state": {"method": "r²SCAN", "program": "our DFT code", "energy_above_hull_meV_per_atom": 0, "magnetic_order": "ferromagnetic", "kind_of_order_is_decided_in_this_method": false}, "notes_on_the_results": {"notes": ["Within 1.5 eV of the Fermi level the density of states, per eV and atom and averaged over about 0.1 eV, is highest (1.83) at +1.05 eV. Within 1.5 eV of the Fermi level it is lowest (0.42) at −1.40 eV.", "The remaining notes are on the crystal's structure and ground state.", "The magnetic order is undecided, since the lowest states are too close to rank with confidence. DFT often gives a metal weak moments that the real one lacks, so this one's may not be real."]}, "run_times": {"this_property": ["Our DFT code, r²SCAN single point with density of states (18 atoms, 6×6×6 k-mesh, 11×11×11 k-mesh for the density of states, spin-polarised): 3.1 min on 16 vCPUs (AMD EPYC)."]}}